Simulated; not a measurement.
{"formula": "Ta2O5", "space_group": "C2/c", "property": "Seebeck coefficient against doping and temperature", "of": {"carriers": "holes"}, "method": {"name": "Boltzmann equation at a constant relaxation time, on HSE06's bands with spin–orbit coupling, as our own script fitted them to its levels and r²SCAN's", "program": "The DFT code and BoltzTraP2 26.3.1", "known_error": "In our only tests with gaps over 1 eV in r²SCAN, on three oxides and TiCoSb, whose gaps reach 2.2 eV, it fell short of all 14 measured coefficients, typically by a third."}, "notes": ["BoltzTraP2 interpolated the bands from 294 k-points that symmetry leaves distinct, and misses further points near the edges by about 1 meV.", "Each mass is that of one parabolic band with as many holes and the same conductivity or Seebeck coefficient.", "The values without an axis are for grains of all orientations side by side. In so low a symmetry the axes are the conductivity's principal ones, which are found anew at each doping and temperature.", "While one sign of carrier conducts, the coefficient depends on how the relaxation time changes with energy, and not on its length. The second set of values has scattering in proportion to the density of states, which in doped crystals missed measurements by more, nearly always falling short, and sometimes had the wrong sign.", "Doping only moves the Fermi level in the static crystal's bands, which is crude at 10²¹ per cm³. Phonon drag and polarons are left out, and whether the crystal can be so doped or so heated isn't calculated.", "The remaining notes are on the crystal's structure and ground state.", "In a wide-gap oxide of Ti, V, Nb, Ta, Mo or W, the gap in r²SCAN is typically 0 to 15% below the measured edge of absorption, by our tests."], "caution": "Some of these results are doubtful; see the notes after them.", "structure": {"cell": {"a": 12.82, "b": 4.867, "c": 5.534, "beta": 103.83}, "sites": [["Ta", "8f", 0.1402, 0.2463, 0.2654], ["O", "4e", 0, 0.1031, 0.25], ["O", "8f", 0.1102, 0.4453, 0.9751], ["O", "8f", 0.2049, 0.0706, 0.6275]], "relaxed_in": "r²SCAN", "starting_structure": "a calculated one from the Open Quantum Materials Database"}, "values": {"net_doping_per_cm3": [1e+18, 1e+19, 1e+20, 1e+21], "seebeck_coefficient_microvolt_per_K": {"300 K": [677, 479, 285, 115], "600 K": [764, 565, 368, 178], "900 K": [819, 621, 423, 232]}, "seebeck_coefficient_with_scattering_by_density_of_states_microvolt_per_K": {"300 K": [616, 418, 226, 87], "600 K": [713, 515, 318, 135], "900 K": [762, 564, 366, 174]}, "seebeck_coefficient_by_axis_microvolt_per_K": {"best conducting": {"300 K": [680, 482, 288, 111], "600 K": [755, 557, 359, 166], "900 K": [801, 603, 405, 211]}, "second": {"300 K": [698, 500, 306, 132], "600 K": [780, 582, 384, 190], "900 K": [828, 630, 432, 237]}, "third": {"300 K": [613, 415, 216, 42], "600 K": [754, 557, 364, 227], "900 K": [890, 692, 497, 322]}}, "conductivity_over_relaxation_time_1e18_per_ohm_m_s": {"300 K": [0.0074, 0.074, 0.73, 6.5], "600 K": [0.0062, 0.062, 0.62, 5.7], "900 K": [0.0052, 0.052, 0.52, 4.9]}, "conductivity_over_relaxation_time_by_axis_1e18_per_ohm_m_s": {"best conducting": {"300 K": [0.013, 0.13, 1.3, 12], "600 K": [0.011, 0.11, 1.1, 9.8], "900 K": [0.0086, 0.086, 0.85, 7.8]}, "second": {"300 K": [0.0064, 0.064, 0.64, 6.6], "600 K": [0.0063, 0.063, 0.63, 6.3], "900 K": [0.0057, 0.057, 0.56, 5.5]}, "third": {"300 K": [0.0027, 0.027, 0.25, 1.0], "600 K": [0.0015, 0.015, 0.14, 1.1], "900 K": [0.0015, 0.015, 0.15, 1.5]}}, "fermi_level_below_the_valence_band_top_eV": {"300 K": [-0.14, -0.08, -0.02, 0.07], "600 K": [-0.34, -0.22, -0.1, 0.04], "900 K": [-0.56, -0.38, -0.2, -0.01]}, "conductivity_mass_in_electron_masses": {"300 K": [3.8, 3.8, 3.9, 4.3], "600 K": [4.5, 4.5, 4.6, 4.9], "900 K": [5.4, 5.4, 5.4, 5.7]}, "seebeck_mass_in_electron_masses": {"300 K": [4.1, 4.2, 4.2, 4.3], "600 K": [4.0, 4.1, 4.0, 4.0], "900 K": [4.2, 4.2, 4.2, 4.2]}, "highest_power_factor_over_relaxation_time_1e10_W_per_m_K2_s": {"300 K": 9.0, "600 K": 18, "900 K": 26}, "doping_at_that_power_factor_per_cm3": {"300 K": 6e+20, "600 K": 1e+21, "900 K": 1e+21}, "seebeck_coefficient_at_that_power_factor_microvolt_per_K": {"300 K": 148, "600 K": 178, "900 K": 232}, "gap_of_these_bands_eV": 4.7}, "ground_state": {"method": "r²SCAN", "program": "dft", "energy_above_hull_meV_per_atom": 0, "magnetic_order": "none"}, "notes_on_the_results": {"notes": ["The bands are r²SCAN's, corrected by a fit to HSE06's own levels at 42 k-points. Near the edges the fit misses a point that is left out of it by about 5 meV, on average.", "The bands have a gap of 4.70 eV, against a gap of 3.64 eV in r²SCAN with spin–orbit coupling.", "Within 0.3 eV of their top, the valence bands have maxima at Γ (one valley), at the zone-boundary point k = (1, 0, 0) (one valley, 0.27 eV lower), at a point near k = (0, 0.29, 0) (2 valleys, 0.28 eV lower) and at a point near k = (0.3, 0.06, 0.19) (2 valleys, 0.29 eV lower). Here k is in the reciprocal axes of the conventional cell. Valleys with a barrier of under 15 meV between them count as one.", "The highest power factor is sought among the dopings of 10¹⁷ to 10²¹ per cm³ that give the coefficient the carriers' own sign, and leave the Fermi level within 0.5 eV of the gap. At 600 and 900 K it is still rising at one of those limits."]}, "run_times": {"this_property": ["r²SCAN+SOC single point with band energies, 6 runs (14 atoms, 60 k-points): from 11 s (bands at 5 k-points) to 2.2 min (bands at 123 k-points) on 16 vCPUs, summing to 6.5 min.", "Gaussian-process model of a hybrid's correction to the bands, 3 runs: 2 s each on 4 vCPUs (Intel Xeon), summing to 6 s.", "HSE06+SOC single point with band energies, 2 runs (14 atoms, 30 k-points, light settings): 3.9 min (bands at 12 k-points) and 7.8 min (bands at 18 k-points) on 16 vCPUs (AMD EPYC).", "BoltzTraP2, band interpolation and Boltzmann transport (14 atoms, 13 bands, 294 irreducible k-points): 8 s on 4 vCPUs (Intel Xeon).", "BoltzTraP2, band interpolation and search for valleys (14 atoms, 13 bands, 294 irreducible k-points): 4 s on 4 vCPUs (Intel Xeon).", "Together these used 4.8 vCPU-hours."]}}